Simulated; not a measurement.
{"formula": "Pd7Pt3", "space_group": "C2/m", "property": "magnetocrystalline anisotropy and orbital moments", "method": {"name": "r²SCAN with spin–orbit coupling, in the projected form, by second variation, summed by tetrahedra, without the spins' canting", "program": "dft", "known_error": "On 20 ferromagnetic metals in our tests, given their measured structures and orders, it had the measured easy direction for 16 and the anisotropy constant within a factor of two for 10, but another order can reverse its sign. r²SCAN has no unique form for spins that can tilt. On 60 random magnets with small cells, in the DFT code but with smearing, older PAW data and coarser k-meshes, the spin–orbit part in its multicollinear form, which we trust less, differed from the projected form's by a median of 21%, and had the other sign for 6."}, "notes": ["The anisotropy field is 2K/M, the magnetic hardness is √(K/μ₀M²), and the bound on the energy product is for a coercivity as large as that field.", "With so heavy an element, second variation can be a third off a self-consistent result.", "The anisotropy is for 0 K, and includes the dipolar energy. We haven't tested the orbital moments against measurements.", "An element's sites are numbered as they come in the structure.", "The remaining notes are on the crystal's structure and ground state.", "The magnetic orders were compared without spin–orbit coupling, which is strong on Pt, and can change which is lowest."], "caution": "The crystal's structure or ground state is in some doubt; see the notes after the results.", "structure": {"cell": {"a": 14.141, "b": 3.906, "c": 5.552, "beta": 101.36}, "sites": [["Pd", "2a", 0, 0, 0], ["Pd", "4i", 0.1997, 0, 0.5994], ["Pd", "4i", 0.3995, 0, 0.7009], ["Pd", "4i", 0.4004, 0, 0.2014], ["Pt", "2c", 0, 0, 0.5], ["Pt", "4i", 0.1999, 0, 0.0982]], "relaxed_in": "r²SCAN", "starting_structure": "a calculated one from the Alexandria database"}, "values": {"anisotropy_constant_MJ_per_m3": 3.33, "anisotropy_energy_meV_per_magnetic_atom": 0.31, "easy_axis": "[0.22 0 1]", "hard_axis": "[1 0 −1]", "direction_is_clear_of_the_k_point_error": true, "anisotropy_field_T": 29, "magnetic_hardness_parameter": 6.98, "bound_on_the_energy_product_kJ_per_m3": 17, "spin_magnetisation_T": 0.29, "orbital_moments_μB": {"spins along [0.22 0 1]": {"Pd1": 0.024, "Pd2": 0.021, "Pd3": 0.003, "Pd4": 0.011, "Pt1": 0.171, "Pt2": 0.147}, "spins along b": {"Pd1": -0.007, "Pd2": -0.002, "Pd3": 0.032, "Pd4": 0.008, "Pt1": 0.185, "Pt2": 0.171}}}, "ground_state": {"method": "r²SCAN", "program": "dft", "energy_above_hull_meV_per_atom": 7, "magnetic_order": "ferromagnetic"}, "notes_on_the_results": {"notes": ["Spin–orbit coupling is added to the collinear state by second variation. In r²SCAN the spin moments within atomic spheres are Pd1 0.40, Pd2 0.40, Pd3 0.35, Pd4 0.37, Pt1 0.43, Pt2 0.44 μB. The magnetic atoms are taken to be those of Pd1, Pd2, Pd3, Pd4, Pt1 and Pt2.", "The easiest direction is [0.22 0 1]. Spins along b cost 0.313 meV per magnetic atom more, and along [1 0 −1], the hardest, 0.344. The barrier between the first two is K = 3.33 MJ/m³, to within about 0.39 from the k-points and how they are summed.", "In meV per magnetic atom, the energy along b less that along [0.22 0 1] is made of +0.240 from spin–orbit coupling in second variation with smearing, +0.073 from removing the smearing and +0.000 from the dipolar fields between the atoms (without a sample's shape). Half the change in each element's spin–orbit energy is Pd −0.132, Pt +0.286. That splits what two elements cause together equally between them, and would add up to the first part if second order were exact. Here the shares add up to +0.154, which is far from it, so they are at best a rough guide to which element causes the anisotropy.", "Orbital moments are means over a site's atoms, projected on orthogonalised (Löwdin) atomic orbitals, in second variation, and positive where parallel to the atom's spin.", "The dipolar part is summed over the spin density of the run without spin–orbit coupling. It leaves out each atom's field on itself, taking an atom to be all the points that lie nearest to it.", "In its projected form, r²SCAN sees the spin density only along the direction that is being tested, so a tilt of the spins away from that direction has no exchange field. Symmetry lets the spins cant when they lie along some of these directions. The projected form leaves out the energy of that canting, which can exceed the whole anisotropy, and reverse its sign.", "By the DFT code's own check, second variation's spin–orbit part may be off even in sign, through terms of higher order in the coupling or too coarse a k-mesh.", "The finest k-mesh has 7,776 points. The directions' energies are summed on it by tetrahedra, which have no smearing but converge more slowly with the k-mesh. The density, the spin and orbital moments and the elements' shares have a Gaussian smearing of 0.1 eV. The PAW data and the cutoff, of 627 eV, are the defaults of the DFT code.", "The remaining notes are on the crystal's structure and ground state.", "DFT often gives a metal weak moments that the real one lacks, so this one's may not be real.", "Spin–orbit coupling takes the ground state's largest spin moment from 0.41 to 0.21 μB."]}, "run_times": {"this_property": ["r²SCAN single point (10 atoms, 288 k-points, spin-polarised): 41 s on 8 vCPUs (Intel Xeon).", "NumPy and SciPy, dipolar sum over the spin density: 6 s on 8 vCPUs (Intel Xeon).", "r²SCAN single point with force-theorem magnetic anisotropy, continued from the converged state, 2 runs (10 atoms, 288 k-points, spin-polarised): 5.9 min (2,304-point k-mesh for the non-self-consistent bands) and 15 min (7,776-point k-mesh for the non-self-consistent bands) on 8 vCPUs (Intel Xeon).", "Together these used 2.9 vCPU-hours."]}}